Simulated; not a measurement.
{"formula": "Pb2ZrTiO6", "space_group": "R3m", "property": "point defect", "of": {"defect": "Ni on Ti's site"}, "method": {"name": "DD-RSH-CAM supercell at one k-point, with the atoms relaxed from where r²SCAN left them after a search in PBEsol, and corrected for its size, with r²SCAN's changes of energy in a larger supercell of 130 atoms", "program": "VASP 6.6.1, with our DFT code for the band gap and the permittivities, and pydefect 0.10.1 for the correction", "known_error": "Only four levels of V to Ni in semiconductors were checked, which were 0.5 eV from measured ones on average and up to 1.2; those tests had no larger supercell and no relaxation in the hybrid. This method failed a later check on 3d metals on a host atom's site, though it would have passed without the cases in Ge. It missed 4 of 13 measured levels, and we allowed at most a fifth. With each missed one put at a band edge, it was off by 27% of the gap on average, and a guess of mid-gap by 28%. That leaves out 32 more, which it hadn't settled or hadn't been run for. Of the 8 in hosts other than Ge it missed 1, and was off by 19%, against that guess's 23%."}, "notes": ["Charges from +2 to −4 were calculated, in a supercell of 60 atoms whose images lie 10.0 Å apart. There, at one mean-value k-point, away from Γ, VASP relaxed 49 defect structures with PBEsol, and then, with r²SCAN, the best at each charge that the defect held. A relaxation stops, often at its first step in the second functional, once it is predicted to gain under 4 meV more in the first or 8 meV in the second, and that gain is counted. One that runs out of steps may have up to 50 meV left. The size correction (after Kumagai and Oba) uses a static permittivity of 30 to 171 by axis.", "The remaining notes are on the crystal's structure and ground state.", "In a wide-gap oxide of Ti, V, Nb, Ta, Mo or W, the gap in r²SCAN is typically 0 to 15% below the measured edge of absorption, by our tests."], "caution": "Some of these results are doubtful; see the notes after them.", "structure": {"cell": {"a": 5.735, "c": 14.245}, "sites": [["Pb", "3a", 0, 0, 0], ["Pb", "3a", 0, 0, 0.4975], ["Zr", "3a", 0, 0, 0.7296], ["Ti", "3a", 0, 0, 0.2297], ["O", "9b", 0.1667, 0.8333, 0.2936], ["O", "9b", 0.1768, 0.8232, 0.7987]], "relaxed_in": "r²SCAN", "starting_structure": "a calculated one from the Materials Project"}, "values": {"stable_charges": null, "transition_levels": null}, "ground_state": {"method": "r²SCAN", "program": "our DFT code", "energy_above_hull_meV_per_atom": 31, "magnetic_order": "none"}, "notes_on_the_results": {"notes": ["VASP then relaxed the perfect cell and eight of the defect's structures in DD-RSH-CAM, on the same lattice. The perfect cell's atoms moved by up to 0.05 Å, which gained 0.11 eV, and the defect's structures were given the same moves beforehand. The valence-band top is the perfect cell's highest level, moved by r²SCAN's step from its k-point to the true top, and the gap of 4.4 eV is DD-RSH-CAM's by our DFT code. These values leave out spin–orbit coupling, which narrows the ground state's gap by 0.04 eV. DD-RSH-CAM's share of exact exchange falls from 100% at short range to 16% at long range, which is the inverse of the crystal's electronic permittivity, and is half way between at 0.3 Å. Where a band edge is made of d levels whose shell isn't full, DD-RSH-CAM's gap can be far too wide: by 1 to 3 eV in the monoxides from MnO to NiO (Liu et al., 2020, J. Phys.: Condens. Matter 32, 015502). In our tests it is 0.7 eV too wide in TiO₂, whose shell is empty, and in LiCoO₂, whose cobalt has no moment, it is 6.5 eV where HSE06 gives 4.2.", "With r²SCAN, VASP also relaxed the states that are stable or nearly so in a larger supercell, of 130 atoms whose images lie 12.8 Å apart, and corrected them likewise. That changed their energies by +0.08 eV at +2, −0.03 eV at +1, 0.00 eV at 0, +0.03 eV at −1, +0.04 eV at −2, −0.11 eV at −3 and −0.02 eV at −4. DD-RSH-CAM wasn't run in that cell, and its energies at those charges are given the same changes.", "Its levels in DD-RSH-CAM aren't settled, since not every run finished soundly.", "Counting from the valence-band top, the study from r²SCAN's energies, in HSE06's gap of 3.9 eV, has (+2/0) at 0.22 eV; (0/−1) at 1.05 eV; (−1/−2) at 1.10 eV; (−2/−4) at 3.62 eV. That puts (+2/0) 3.66 eV, (0/−1) 2.83 eV, (−1/−2) 2.78 eV and (−2/−4) 0.26 eV below HSE06's conduction-band bottom.", "These further numbers aren't settled. By DD-RSH-CAM's own states, at +2, 0, −2, −3 and −4, (+2/−2) lies 0.20 eV above the valence-band top, and (−3/−4) lies 0.62 eV inside the conduction band.", "The functionals r²SCAN and HSE06 agree that this defect can turn positive (a donor level) or negative (an acceptor level), but not on its charges: in r²SCAN it is stable at a charge of +2, 0, −1, −2 and −4; in HSE06 at +2, −1, −2 and −4. A level counts here however deep it is, and needn't dope the crystal. Further charges may be stable in HSE06. The defect has no settled list of charges in DD-RSH-CAM. Of the levels that can be compared, (−1/−2) differs most: r²SCAN and HSE06 put it 28% and 13% of the way up their gaps, and differ by 15% of the gap. Levels that aren't settled in DD-RSH-CAM are left out of this comparison, and the functionals may differ more on those. These results aren't independent: each hybrid starts from r²SCAN's structures and spins and tries no other charge, and r²SCAN takes HSE06's band edges.", "The remaining notes are on the crystal's structure and ground state.", "Another structure of this formula, one from the Materials Project in space group P4mm, lies 10 meV per atom below the crystal."]}, "run_times": {"this_property": ["Our DFT code, r²SCAN DFPT permittivity and Born charges with their ground state (10 atoms, 4×4×4 k-mesh, further k-points of its own for the field's response): 16 s on 4 vCPUs (AMD EPYC).", "Our DFT code, RPA@r²SCAN dielectric matrix at one q-point with its ground state (10 atoms, 4 k-points, 1,214 empty bands, 150 eV screening cutoff): 10 s on 16 vCPUs (AMD EPYC).", "Our DFT code, DD-RSH-CAM single point (10 atoms, 50 k-points): 21 s on 16 vCPUs (AMD EPYC).", "Our DFT code, DD-RSH-CAM's screened stand-in single point with band energies (10 atoms, 50 k-points, bands at 3 k-points): 44 s on 16 vCPUs (AMD EPYC).", "Our DFT code, r²SCAN single point (10 atoms, 4×4×4 k-mesh): 6 s on 4 vCPUs (AMD EPYC).", "Our DFT code, HSE06 single point with band energies (10 atoms, 50 k-points, bands at 3 k-points): 34 s on 16 vCPUs (AMD EPYC).", "Our DFT code, r²SCAN single point with band energies (10 atoms, 5×5×5 k-mesh, bands at 4 k-points): 7 s on 4 vCPUs (AMD EPYC).", "Our DFT code, r²SCAN DFPT Γ-point phonons, permittivity and Born charges with their ground state (10 atoms, 4×4×4 k-mesh, further k-points of its own for the field's response): 17 s on 16 vCPUs (AMD EPYC).", "Our DFT code, r²SCAN DFPT Γ-point phonons with their ground state (10 atoms, 320 k-points): 36 s on 16 vCPUs (AMD EPYC).", "pydefect, finite-size charge corrections, 63 runs: 1 to 5 s each on 4 vCPUs (AMD EPYC), summing to 3.1 min.", "Its runs, timed or not, include those on the perfect crystal, and the semilocal search for the defect's structures."]}}